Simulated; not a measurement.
{"what": "The passage of one Pb atom through monolayer InSe with no defect.", "series": ["Metals through monolayer InSe with no defect (the metal changes)", "Pb through openings in monolayer InSe (the opening changes)", "Pb through sheets with no defect (the sheet changes)"], "method": "Plane-wave PAW DFT in our DFT code, with a smooth cutoff about 450 eV, Gaussian smearing of 0.01 eV, a dipole correction and a search for lower electronic states at each minimum and top. Structures, and every value that names no other method, are from r²SCAN+rVV10 on Γ alone, at its own lattice constant. The values of HSE06+rVV10, rev-vdW-DF2, RPBE are single points at those structures, and not their own minima or saddles. HSE06's rVV10 has our DFT code's own fitted damping. RPBE has no dispersion. Each value under energies includes the change that r²SCAN+rVV10 gave on a Γ-centred 3×3 k-mesh. The periodic cell is neutral, with one guest, and the sheet free-standing, with no substrate, metal film or field. Energies are static, with no zero-point or thermal terms, and with collinear spin and no spin–orbit coupling.", "search": "The learned potential PET-MAD-S 1.6 proposed the structures: it dropped the atom on up to ten spots of each face (or of one, where they're alike) and put it at 16 random places in the sheet, all within 2.9 Å of the cell's middle, and relaxed 4 ways through, of which 1 had its minima relaxed in DFT. The minima and tops given here were then relaxed in r²SCAN+rVV10, with every atom free and the cell fixed, the tops by a climbing elastic band. The atom was also dropped on any of the usual sites that those lacked in r²SCAN+rVV10 itself. The path is the lowest over all those hops, which may be joined through copies by symmetry. Hops that looked far lower than the highest weren't climbed. No path was tried on which the atom stays behind in place of one of the sheet's, so a lower route may exist. Bands were split at their relaxed dips, which then count as stops. The landings and the path were chosen on the coarser k-mesh. In choosing the deepest minimum, one more within 0.15 eV of the lowest was also compared on the finer one.", "lab_check": "The barriers are unchecked, as we found no measured one for a metal's passage through a known opening. Against related measurements, mostly on supported sheets or bulk crystals, r²SCAN+rVV10 missed two of our marks. Taking a top under the free atom's energy plus 0.3 eV as passable, it gave 4 of 5 reported outcomes (3 of them inferred with DFT's help), but not the only one that was blocked, Au at bilayer silica. For K on graphene it gave a binding 46% (0.46 eV) stronger, and a height just over 7% lower, than those on graphite, against marks of 25% and 7%. It met our marks on 6 bond lengths in graphene's holes (1.2% off on average; 4 are EXAFS fits of N-doped carbon powders) and on adatoms' sites and magnetism (5 of 6 right, but not Co's site).", "known_errors": "The search can miss a lower path or minimum. A second one, with other random starts and twice the effort, moved 5 of 58 random cases' barriers by over 0.1 eV: one down by 0.4 eV (53%), and four up by 8 to 14%. Another learned potential led DFT to a barrier over 0.1 eV lower in 2 of 27 (by 4 to 5%), and to such a deeper minimum in 1 of 28 (by 7% of its binding). Cells about twice as large moved 10 barriers by 0.05 eV on average (1.5% of their mean, but 45% of the smallest), and their binding energies by up to 7%, though the cases that depend most on the k-mesh weren't among them. In 4 cases VASP, on the same structures, differed by up to 0.02 eV in the barrier (at most 8%) and up to 0.13 eV in the binding energy (29% of that one).", "definitions": "A minimum counts if the guest has pulled none of the sheet's atoms from its place, or else only where no other was found. A landing is the lowest such one that an atom dropped from that side relaxed into, which can lie within the sheet, or at which the proposed paths stopped at over 3.2 Å from the middle on that side, if the way from there has the same top. A barrier is the path's top over that landing, so it leaves out the energy to get away again afterwards. The binding energy is the free atom's and the empty sheet's, less that of the deepest minimum that counts, which needn't lie on the path. A height is over the sheet's middle plane, as that lies about the atom. The solid metal is fcc Pb. An atom is out of its place if it has lost over half of its bonds or, except at a landing, if the guest has taken its site. Such exchanges weren't searched for, and can lie much deeper.", "empty_sheet": {"cell": "In32Se32", "unstrained_lattice_constant_A": 4.007, "faces_are_alike": true, "widest_straight_channel_radius_to_the_nuclei_A": 2.31, "cell_moment_muB": {"r²SCAN+rVV10": 0.0, "HSE06+rVV10": 0.0, "rev-vdW-DF2": 0.0, "RPBE": 0.0}, "highest_filled_and_lowest_empty_level_from_the_upper_vacuum_eV": {"r²SCAN+rVV10": [-6.32, -4.19], "HSE06+rVV10": [-6.59, -4.11]}}, "free_atom_moment_muB": {"r²SCAN+rVV10": 2.0, "HSE06+rVV10": 2.0, "rev-vdW-DF2": 2.0, "RPBE": 2.0}, "energies": {"barrier_from_above_eV": {"r²SCAN+rVV10": 1.55, "HSE06+rVV10": 1.47, "rev-vdW-DF2": 1.6, "RPBE": 1.94}, "binding_energy_eV": {"r²SCAN+rVV10": 1.15, "HSE06+rVV10": 1.25, "rev-vdW-DF2": 1.46, "RPBE": 0.85}, "top_over_the_free_atom_eV": {"r²SCAN+rVV10": 0.4, "HSE06+rVV10": 0.22, "rev-vdW-DF2": 0.15, "RPBE": 1.1}, "deepest_minimum_over_the_solid_metal_eV": {"r²SCAN+rVV10": 1.95}, "top_over_the_solid_metal_eV": {"r²SCAN+rVV10": 3.5}}, "agreement": {"barrier_from_above": "The 4 functionals span 0.47 eV (30% of r²SCAN+rVV10's value), and agree on the sign.", "binding_energy": "The 4 functionals span 0.61 eV (53% of r²SCAN+rVV10's value), and agree on the sign.", "top_over_the_free_atom": "The 4 functionals span 0.95 eV (238% of r²SCAN+rVV10's value), and agree on the sign."}, "rates": {"about": "log₁₀ of the passages a second of an atom at the upper landing, by Arrhenius's law with an assumed, and not calculated, attempt frequency of 10¹³ per second. It leaves out getting away on the far side, and the atom's leaving by easier ways.", "at_100_C": {"r²SCAN+rVV10": -7.9, "HSE06+rVV10": -6.9, "rev-vdW-DF2": -8.6, "RPBE": -13.2, "spread_in_decades": 6.3}, "at_400_C": {"r²SCAN+rVV10": 1.4, "HSE06+rVV10": 2.0, "rev-vdW-DF2": 1.0, "RPBE": -1.5, "spread_in_decades": 3.5}}, "landing_from_above": {"height_A": 4.48, "nearest_neighbours_A": {"Se": [2.75, 2.84, 2.9]}, "guest_hirshfeld_moment_muB": 0.0, "guest_bader_charge_e": 0.88, "sheet_bonds_opened": ["In–Se from 2.64 to 3.67 Å"], "largest_move_of_a_sheet_atom_A": 1.13, "cell_moment_muB": {"r²SCAN+rVV10": 0.0, "HSE06+rVV10": 0.0, "rev-vdW-DF2": 0.0, "RPBE": 0.0}, "highest_filled_and_lowest_empty_level_from_the_upper_vacuum_eV": {"r²SCAN+rVV10": [-4.85, -3.72], "HSE06+rVV10": [-5.02, -3.64]}}, "top_of_the_path": {"height_A": 1.14, "nearest_neighbours_A": {"Se": [2.63], "In": [2.92, 3.08]}, "guest_hirshfeld_moment_muB": 0.0, "guest_bader_charge_e": 0.34, "sheet_bonds_opened": ["In–Se from 2.64 to 4.65 Å", "In–Se from 2.64 to 3.80 Å"], "largest_move_of_a_sheet_atom_A": 1.73, "cell_moment_muB": {"r²SCAN+rVV10": 0.0, "HSE06+rVV10": 0.0, "rev-vdW-DF2": 0.0, "RPBE": 0.0}, "highest_filled_and_lowest_empty_level_from_the_upper_vacuum_eV": {"r²SCAN+rVV10": [-5.31, -4.42], "HSE06+rVV10": [-5.46, -4.35]}, "energy_of_bending_the_sheet_alone_eV": 4.42}, "path": {"about": "From above to below, in r²SCAN+rVV10, without the finer mesh. Energies count from the landing from above, and the images' include the smearing's entropy.", "steps": [{"minimum_eV": 0.0, "height_A": 4.48, "nearest_neighbours_A": {"Se": [2.75, 2.84, 2.9]}}, {"hop": "not climbed, as it looked far lower than the highest"}, {"minimum_eV": 0.25, "height_A": 3.9, "nearest_neighbours_A": {"Se": [2.75], "In": [2.92]}}, {"hop": "climbed", "top_eV": 1.56, "images_height_A": [3.9, 3.98, 4.11, 3.83, 3.04, 1.86], "images_eV": [0.25, 0.46, 0.55, 0.86, 1.56, 1.29], "images_cell_moment_muB": [0, 0, 0, 0, 0, 0]}, {"minimum_eV": 1.29, "height_A": 1.86, "nearest_neighbours_A": {"Se": [2.58], "In": [2.79, 2.79, 3.06]}}, {"hop": "climbed", "top_eV": 1.6, "images_height_A": [1.86, 1.31, 1.14, 0.82, 0.56, 0.28, 0.0], "images_eV": [1.29, 1.48, 1.6, 1.13, 1.27, 1.31, 0.92], "images_cell_moment_muB": [0, 0, 0, 0, 0, 0, 0]}, {"minimum_eV": 0.92, "height_A": 0.0, "nearest_neighbours_A": {"In": [2.75, 2.75]}}, {"hop": "a copy of another by symmetry", "top_eV": 1.6, "images_height_A": [-0.0, -0.28, -0.56, -0.82, -1.14, -1.31, -1.86], "images_eV": [0.92, 1.31, 1.27, 1.13, 1.6, 1.48, 1.29], "images_cell_moment_muB": [0, 0, 0, 0, 0, 0, 0]}, {"minimum_eV": 1.29, "height_A": -1.86, "nearest_neighbours_A": {"Se": [2.58], "In": [2.79, 2.79, 3.06]}}, {"hop": "a copy of another by symmetry", "top_eV": 1.56, "images_height_A": [-1.86, -3.04, -3.83, -4.11, -3.98, -3.9], "images_eV": [1.29, 1.56, 0.86, 0.55, 0.46, 0.25], "images_cell_moment_muB": [0, 0, 0, 0, 0, 0]}, {"minimum_eV": 0.25, "height_A": -3.9, "nearest_neighbours_A": {"Se": [2.75], "In": [2.92]}}, {"hop": "not climbed, as it looked far lower than the highest"}, {"minimum_eV": 0.0, "height_A": -4.48, "nearest_neighbours_A": {"Se": [2.75, 2.84, 2.9]}}], "higher_paths_tops_eV": [1.66]}, "structures": {"about": "Cartesian positions in Å, from r²SCAN+rVV10, of the guest and of 24 of the sheet's atoms about its way.", "cell": [[16.03, 0.0, 0.0], [-8.015, 13.882, 0.0], [0.0, 0.0, 19.0]], "empty": ["In 0.00 2.31 1.39", "In 0.00 2.31 -1.39", "Se 2.00 1.16 2.67", "Se 2.00 1.16 -2.67", "Se 0.00 4.63 2.67", "Se 0.00 4.63 -2.67", "In 2.00 -1.16 1.39", "In 2.00 -1.16 -1.39", "Se 4.01 -2.31 2.67", "Se 4.01 -2.31 -2.67", "In 4.01 2.31 1.39", "In 4.01 2.31 -1.39", "Se -4.01 -2.31 2.67", "Se -4.01 -2.31 -2.67", "In -4.01 2.31 1.39", "In -4.01 2.31 -1.39", "Se -2.00 1.16 2.67", "Se -2.00 1.16 -2.67", "In 0.00 -4.63 1.39", "In 0.00 -4.63 -1.39", "In -2.00 -1.16 1.39", "In -2.00 -1.16 -1.39", "Se 0.00 -2.31 2.67", "Se 0.00 -2.31 -2.67"], "landing_from_above": ["Pb -0.08 0.95 4.47", "In -0.04 2.47 1.15", "In -0.02 2.35 -1.59", "Se 2.01 1.32 2.48", "Se 2.01 1.02 -2.57", "Se -0.05 4.63 2.65", "Se -0.01 4.68 -2.80", "In 1.90 -1.22 1.60", "In 1.88 -1.29 -1.23", "Se 4.04 -2.30 2.70", "Se 3.96 -2.28 -2.54", "In 4.17 2.44 1.35", "In 4.01 2.28 -1.42", "Se -3.94 -2.40 2.69", "Se -3.96 -2.34 -2.60", "In -4.05 2.43 1.41", "In -3.99 2.31 -1.38", "Se -1.95 1.06 2.34", "Se -2.04 1.08 -2.65", "In -0.23 -4.48 1.27", "In -0.01 -4.85 -1.50", "In -1.60 -1.93 1.47", "In -1.94 -1.22 -1.24", "Se 0.14 -1.64 3.56", "Se 0.00 -2.41 -2.65"], "top_of_the_path": ["Pb -0.73 0.97 1.12", "In 1.24 3.30 0.70", "In -0.06 2.33 -1.64", "Se 1.84 1.12 2.49", "Se 2.00 1.09 -2.70", "Se 0.10 4.73 2.66", "Se -0.02 4.74 -2.70", "In 2.01 -1.28 1.34", "In 1.96 -1.24 -1.44", "Se 4.01 -2.33 2.68", "Se 4.00 -2.35 -2.68", "In 4.06 2.32 1.36", "In 4.01 2.28 -1.42", "Se -3.97 -2.26 2.69", "Se -4.17 -2.43 -2.84", "In -4.00 2.32 1.66", "In -4.03 2.26 -1.16", "Se -2.19 1.49 3.25", "Se -2.14 1.04 -2.60", "In 0.03 -4.75 1.34", "In 0.01 -4.70 -1.45", "In -1.96 -1.67 1.15", "In -2.08 -1.43 -1.62", "Se 0.02 -2.48 2.65", "Se 0.04 -2.43 -2.81"]}, "run_times": ["relaxation with r²SCAN+rVV10 in our DFT code (4 atoms): 9 s on 8 vCPUs (AMD EPYC).", "starting structures, relaxed by the learned potential PET-MAD-S 1.6 (64 atoms): 29 s on 4 vCPUs (AMD EPYC).", "r²SCAN+rVV10 relaxations in our DFT code, with searches for lower electronic states, 10 runs (64 to 65 atoms): 48 to 2,418 s each on 16 vCPUs (AMD EPYC, AMD EPYC 9755, Intel Xeon).", "a search for resting places and paths, by the learned potential PET-MAD-S 1.6 (65 atoms): 569 s on 8 vCPUs (AMD EPYC).", "r²SCAN+rVV10 climbing elastic band in our DFT code, with a search for lower electronic states at its top, 4 runs (65 atoms): 546 to 1,085 s each on 16 vCPUs (AMD EPYC, Intel Xeon).", "single points in our DFT code, with searches for lower electronic states, by r²SCAN+rVV10, rev-vdW-DF2, RPBE, 5 runs (1 to 65 atoms): 197 to 524 s each on 16 vCPUs (AMD EPYC, AMD EPYC 9755, Intel Xeon 6975P-C).", "HSE06+rVV10 single point in our DFT code, started from r²SCAN+rVV10's, with searches for lower electronic states, 2 runs (65 atoms): 28 to 30 s each on one H100.", "single points in our DFT code, with searches for lower electronic states, by r²SCAN+rVV10 (64 atoms): 101 s on 16 vCPUs (AMD EPYC).", "HSE06+rVV10 single point in our DFT code, started from r²SCAN+rVV10's, with searches for lower electronic states, 2 runs (1 to 64 atoms): 20 to 27 s each on one H200.", "r²SCAN+rVV10 relaxation of the solid metal in our DFT code (1 atoms): 16 s on 8 vCPUs (AMD EPYC)."]}